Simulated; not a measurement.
{"step": "MoH2(EtCp)2* → MoH(EtCp)2* + H*", "covered_by": "O*, 16 in the cell, or 9.1 a nm²", "abbreviations": {"EtCp": "ethylcyclopentadienyl, C7H9"}, "face": "Mo(110)", "about": "Part of a network of reactions for the thermal atomic layer deposition of Mo on itself. The slab was cut from the crystal at rev-vdW-DF2's lattice (a = 3.149 Å), and is 6.7 Å thick, with its lowest 50% of atoms held. In rev-vdW-DF2's tests of this slab with Cl, CO and an adatom, a finer k-mesh than the energies' moved an energy of adsorption by up to 0.03 eV (1.5%), a wider cell (where the site was the same) by 0.02 eV (0.8%), and more held layers by 0.02 eV (0.9%), where the percentages are of those energies' mean size. ", "method": "Plane-wave PAW DFT in our DFT code. rev-vdW-DF2 made the structures and vibrations, from starts that learned potentials proposed, and r²SCAN+rVV10, optB88-vdW and RPBE are single points on those structures. optB88-vdW is close kin to rev-vdW-DF2, so their agreement shows little. RPBE has no dispersion, so it binds large fragments too weakly, to the slab and to each other. A star marks what is adsorbed. Energies are electronic, with no zero-point energy unless they say so. PET-MAD ran with D3 dispersion. The slab is Mo100, with its lowest 50 atoms held, in a cell of 1.75 nm² by 25 Å, with a dipole correction. Its k-mesh is 2×2 shifted for structures and 3×3 for energies, which are extrapolated from a Gaussian smearing of 0.2 eV. Each energy had a search for lower electronic states. rev-vdW-DF2's also tested for a magnet, and the other methods have spin only where it found one. In a bond or a structure the slab's atoms are marked (s) and the layer's (l), and z is from the slab's highest atom under the layer alone. Atoms count as bonded within 1.22 times the sum of their covalent radii plus 0.1 Å, and hollows of different stacking aren't told apart. Wavenumbers are with the slab held still, so by the reduced mass the stretch of a bond to one of its atoms is too low, by up to about half where that atom is much the lighter. The layer is held still too, so the stretch of a heavy atom's bond to one of its light atoms can be several times too low. The layer's copies are spectators, and whatever the equation names is added to them. Every structure has that same count, which stay whole on the slab but are arranged anew, and its energy is taken against the layer alone, as its own search arranged it, which needn't be the lowest way. What is added can squeeze the spectators into the rest of a small cell, which can cost more than on a wide face at this coverage. Only a metal atom that is added, bare or in a complex, may bond to spectators, and not if one of its ligands is their like. Any other bond to one counts as another species, and so as another step. Whether such a layer would form, or last at a process's temperature, isn't tested here. Each reactant and product is at its lowest found, in a cell of its own with the whole layer. But MoH2(EtCp)2* was sought by landing the free molecule, so a lower form may lie behind a barrier. A path may pass through such a form, and the values still count from the given one.", "the_layer_alone_in_rev-vdW-DF2": {"copies_by_their_bonds": {"O to 3 Mo": 15, "O to 4 Mo": 1}}, "search": "The learned potential PET-MAD began 18 scans and 40 guesses with the bonds half made, tried tops in 64 further arrangements of the spectators, and refined the lowest. DFT tried 3 of its lowest paths, and a lower one may exist. Moves between sites, of the spectators too, are taken to be faster than the step.", "known_errors": ["Against 15 barriers of small molecules on Ru, Rh, Ir and NiAl, derived from measurements (three are those of functionals that match molecular beams, one of them RPBE), the mean absolute error was 0.41 eV (46% of the mean size) in rev-vdW-DF2, 0.50 (55%) in r²SCAN+rVV10, 0.35 (39%) in optB88-vdW and 0.16 (18%) in RPBE. On average rev-vdW-DF2 put the 7 from the gas 0.56 eV (77%) too low, the 5 splittings on the surface 0.29 eV (31%) too low and the 3 recombinations 0.28 eV (22%) too high. In rev-vdW-DF2, 29 differences between them of over 0.2 eV (0.87 on average) were 58% off, and 86% had the right sign. So rev-vdW-DF2 missed our pass mark (0.2 eV and 25%, with differences under 50% off and 85% right in sign). RPBE met it. Trends between faces are barely tested. No measured case had a halogen, a precursor or a large ligand, or was on Mo or a silicide.", "In all 26 whole reactions that were checked against tabulated enthalpies (of metal halides, carbonyls and RuO₄), all four methods put the way from the gaseous precursor to the film too far uphill, by a mean 1.6 to 1.9 eV a molecule (47% to 57% of the mean size). Their spread doesn't show this error, and how it's shared among the steps is unknown.", "That check is of clean faces. Among spectators only two values were checked, water's binding among O on Ru and CO's barrier to burning among O on Rh (with 0.44 of a layer, against the measured 0.5), and the mean absolute error was 0.18 eV (20% of the mean size) in rev-vdW-DF2, 0.33 (37%) in r²SCAN+rVV10, 0.18 (21%) in optB88-vdW and 0.27 (30%) in RPBE. These are too few for a pass.", "A lower arrangement may exist. A fragment that is no step's reactant has seldom had such a start.", "Of 161 random states and tops on covered faces, a search twice as long from another seed found one lower by over 0.1 eV for 29 (18%), by 1.12 eV at most, and only a higher one for 25. It found one for 1 of the 2 that had none.", "In 14 random cases with no spin in the narrower cells, VASP's r²SCAN+rVV10 gave the saddles' heights over their two ends within 0.008 eV of this program's on average (1.0% of their mean size), and 0.04 eV at worst."], "outcome": "The top is a saddle that was converged on DFT's forces, with a negative curvature along its mode. DFT relaxations from its two sides gave the structures before and after it. Those could stop at 0.05 eV/Å, so either may be a shelf and no true minimum.", "top_above_the_reactants_eV": {"covered": {"rev-vdW-DF2": 0.25, "r²SCAN+rVV10": 0.26, "optB88-vdW": 0.27, "RPBE": 0.33, "range": "0.08 eV, 29% of their mean size (0.02 eV without RPBE)"}, "clean": {"rev-vdW-DF2": 0.16, "r²SCAN+rVV10": 0.18, "optB88-vdW": 0.16, "RPBE": 0.21}}, "top_above_the_free_molecule_eV": {"covered": {"rev-vdW-DF2": -3.3, "r²SCAN+rVV10": -3.69, "optB88-vdW": -3.1, "RPBE": -0.21, "range": "3.48 eV, 135% of their mean size (0.59 eV without RPBE)", "signs": "agree"}, "clean": {"rev-vdW-DF2": -4.62, "r²SCAN+rVV10": -5.05, "optB88-vdW": -4.43, "RPBE": -1.96}}, "rise_of_the_top_from_the_clean_face_eV": {"rev-vdW-DF2": 1.32, "r²SCAN+rVV10": 1.35, "optB88-vdW": 1.32, "RPBE": 1.75, "range": "0.43 eV, 30% of their mean size (0.03 eV without RPBE)", "signs": "agree"}, "entrance": "PET-MAD pressed the molecule through the layer onto the slab and lifted it off in several ways, and DFT relaxed only the highest point of the lowest one or two, with the height of its centre held and springs that keep its bonds from stretching far, which can raise it. A point whose layer then moved by over 0.8 Å is passed over, so the easiest way in may be lower. It lay 3.0 Å from the slab, and at -0.75 eV against the free molecule in rev-vdW-DF2. So no clear barrier over the gas was seen, but the potential may hide one further in. In rev-vdW-DF2 it takes 0.8 eV/Å to hold it there, so it's on a steep slope, and the top lies elsewhere. The layer moved by up to 0.5 Å in that relaxation, so a point further in may lie higher.", "rates": {"about": "By transition-state theory, at kT/h over the highest in free energy of the top and the two sides, with no tunnelling, diffusion or count of equivalent paths. Where two fragments meet, a constant is per site, and is to be multiplied by both coverages. The adsorbate's atoms vibrate harmonically on a rigid slab, with imaginary modes and those under 50 cm⁻¹ raised to that, which understates the entropy of what is loosely bound. They leave out the layer's own vibrations and the entropy of its arrangements. The products apart have no energy here, so no rise to them is counted.", "°C": [200, 300, 400], "forward": {"rev-vdW-DF2_zero_point_change_to_the_top_eV": -0.04, "rev-vdW-DF2_prefactor_over_the_top_at_300_°C_per_s": "4.9e+12", "log10_rate_constant_per_s": {"rev-vdW-DF2": [10.4, 10.8, 11.1], "r²SCAN+rVV10": [10.3, 10.8, 11.1], "optB88-vdW": [10.2, 10.7, 11.0], "RPBE": [9.5, 10.1, 10.5], "range": [0.9, 0.7, 0.6], "range_without_RPBE": [0.2, 0.1, 0.1]}}, "from_the_gas": {"about": "Of an ideal gas that is trapped at every collision, and then either leaves or takes this step, on 15 sites a nm². It assumes a free way to where the path begins, which may be a ready hole in the layer, so the real chance may be orders of magnitude lower.", "collisions_per_site_and_s_at_10_Pa": [4800.0, 4400.0, 4000.0], "log10_chance_per_collision_if_the_way_in_is_free": {"rev-vdW-DF2": [0.0, 0.0, 0.0], "r²SCAN+rVV10": [0.0, 0.0, 0.0], "optB88-vdW": [0.0, 0.0, 0.0], "RPBE": [-2.3, -2.8, -3.1], "range": [2.3, 2.8, 3.1], "range_without_RPBE": [0.0, 0.0, 0.0]}}}, "in_rev-vdW-DF2": {"apart": {"MoH2(EtCp)2*": "Mo to 4 Mo; C to 1 Mo (×2); C to 2 Mo (×2); C to 3 Mo; H to 2 Mo; H to 1 Mo", "H*": "H to 3 Mo"}, "along_the_path": {"before": {"eV_against_the_top_on_the_structures_mesh": -0.05, "parting_Mo1–H34_Å": 1.88, "bonded": "Mo to 4 Mo; C to 1 Mo (×2); C to 3 Mo (×2); C to 2 Mo; H to 2 Mo; H to 1 Mo"}, "top": {"eV_against_the_top_on_the_structures_mesh": 0.0, "parting_Mo1–H34_Å": 2.22, "bonded": "Mo to 4 Mo; C to 1 Mo (×2); C to 3 Mo (×2); C to 2 Mo; H to 2 Mo; H to 1 Mo"}, "after": {"eV_against_the_top_on_the_structures_mesh": -0.14, "parting_Mo1–H34_Å": 2.85, "bonded": "Mo to 4 Mo; C to 1 Mo (×3); C to 3 Mo (×2); C to 2 Mo; H to 3 Mo; H to 1 Mo"}}, "at_the_top": {"bonds_to_the_slab_Å": {"Mo1–Mo(s)": [2.52, 2.88, 2.91, 2.98], "C9–Mo(s)": [2.19], "C10–Mo(s)": [2.38, 2.5, 2.65], "C12–Mo(s)": [2.11], "C14–Mo(s)": [2.31, 2.41], "C16–Mo(s)": [2.51, 2.57, 2.65], "H34–Mo(s)": [1.87, 2.01], "H35–Mo(s)": [1.92]}, "own_bonds_Å": {"C2–C6": 1.53, "C6–C9": 1.52, "C9–C10": 1.48, "Mo1–C12": 2.46, "C10–C12": 1.5, "C12–C14": 1.51, "C9–C16": 1.49, "C14–C16": 1.52, "C18–C22": 1.53, "Mo1–C25": 2.37, "C22–C25": 1.5, "Mo1–C26": 2.32, "C25–C26": 1.44, "Mo1–C28": 2.32, "C26–C28": 1.43, "Mo1–C30": 2.38, "C28–C30": 1.44, "Mo1–C32": 2.39, "C25–C32": 1.43, "C30–C32": 1.42, "Mo1–H35": 1.84}, "bader_charge_e": -1.17, "bader_charges_e": {"Mo1": 0.8, "C2": 0.04, "C6": 0.07, "C9": -0.17, "C10": -0.31, "C12": -0.35, "C14": -0.29, "C16": -0.3, "C18": 0.03, "C22": 0.07, "C25": -0.11, "C26": -0.13, "C28": -0.17, "C30": -0.12, "C32": -0.13}, "work_function_eV": {"the_layer_alone": 5.62, "with_it": 4.61}, "wavenumbers_cm-1": "461i 46 58 61 66 76 96 102 111 129 155 168 181 213 219 222 244 259 285 308 324 333 355 411 414 441 507 541 567 575 584 624 628 698 753 759 775 783 787 803 816 832 858 862 870 884 891 903 936 944 957 968 973 999 1007 1025 1036 1040 1044 1052 1053 1079 1120 1160 1184 1193 1195 1211 1245 1267 1284 1296 1318 1338 1347 1363 1369 1373 1391 1412 1416 1419 1439 1439 1448 1449 1455 2811 2856 2904 2937 2943 2952 2954 3008 3015 3016 3023 3025 3030 3036 3044 3111 3141 3143", "to_the_nearest_spectators_Å": ["H11–O(l) 2.24", "H17–O(l) 2.39", "H27–O(l) 2.59"], "structure_Å": "Mo1 0.00 0.00 1.88; C2 3.80 -5.77 3.70; H3 3.61 -6.15 4.72; H4 4.70 -5.14 3.74; H5 4.02 -6.62 3.06; C6 2.57 -4.98 3.24; H7 2.24 -4.34 4.09; H8 1.72 -5.68 3.06; C9 2.65 -4.04 2.05; C10 1.40 -3.29 1.78; H11 0.47 -3.73 2.17; C12 1.63 -1.84 2.06; H13 1.20 -1.47 3.03; C14 3.11 -1.66 1.87; H15 3.59 -0.85 2.43; C16 3.74 -3.04 1.85; H17 4.68 -3.21 2.38; C18 2.49 2.46 3.86; H19 2.87 2.05 2.91; H20 1.94 3.38 3.63; H21 3.37 2.74 4.46; C22 1.63 1.45 4.61; H23 2.21 0.53 4.82; H24 1.38 1.87 5.61; C25 0.33 1.08 3.96; C26 -0.48 1.91 3.10; H27 -0.23 2.91 2.77; C28 -1.71 1.23 2.85; H29 -2.59 1.64 2.35; C30 -1.68 -0.02 3.56; H31 -2.47 -0.77 3.57; C32 -0.44 -0.10 4.23; H33 -0.11 -0.93 4.85; H34 -1.96 -0.67 1.09; H35 1.63 0.79 1.53; Mo(s) -1.07 -1.74 -0.15; Mo(s) -1.86 0.88 -0.18; Mo(s) 1.64 -1.59 -0.03; Mo(s) 0.89 1.08 -0.22; Mo(s) 2.53 -4.15 -0.14; Mo(s) -0.12 -4.29 -0.15; Mo(s) 4.30 -1.57 -0.10; Mo(s) 5.25 -4.07 -0.07; O(l) -1.43 -3.36 1.05; O(l) 6.70 -3.24 1.11; O(l) -1.33 4.48 1.03"}}, "doubts": ["Some of these results are doubtful; see the notes after them."], "notes_on_the_results": {"doubts": ["MoH2(EtCp)2* has a ring that lies on the surface, and holds its Mo by only one carbon, so it's well on the way to splitting.", "MoH2(EtCp)2* on the clean face has a ring that lies on the slab, and holds its Mo by only one carbon, so it's well on the way to splitting.", "On PET-MAD 36 of 112 starts of MoH2(EtCp)2* on the clean face broke up, so it may split as it lands. Its state is only the lowest that stayed whole."]}, "run_times": ["a search for a fragment's layers with the learned potential PET-MAD (137 atoms): 3,365 s on 16 vCPUs (AMD EPYC).", "anneals by molecular dynamics, and relaxations with a learned potential, and not DFT (116 atoms): 121 s on one shared H100.", "relaxations with a learned potential, and not DFT (116 atoms): 2 s on one shared H100.", "rev-vdW-DF2 relaxation of a slab in our DFT code, 4 runs (116 atoms): 97 to 156 s each on 16 vCPUs (AMD EPYC).", "rev-vdW-DF2 single point on a slab in our DFT code, with a search for lower electronic states, 3 runs (116 atoms): 46 to 705 s each on 16 vCPUs (AMD EPYC).", "a search for a fragment's poses with the learned potential PET-MAD (135 atoms): 2,221 s on 16 vCPUs (Intel Xeon).", "a search for a step's saddles with the learned potential PET-MAD, 2 runs (135 to 151 atoms): 1,314 to 2,588 s each on 16 vCPUs (Intel Xeon).", "a search for a fragment's poses among spectators with the learned potential PET-MAD (151 atoms): 2,558 s on 16 vCPUs (Intel Xeon).", "rev-vdW-DF2 search for a saddle and its ends in our DFT code, with the learned potential PET-MAD choosing the steps (151 atoms): 1,815 s on 16 vCPUs (AMD EPYC).", "r²SCAN+rVV10 single point on a slab in our DFT code, with a search for lower electronic states, 2 runs (116 to 151 atoms): 399 to 1,198 s each on 16 vCPUs (AMD EPYC, Intel Xeon).", "optB88-vdW single point on a slab in our DFT code, with a search for lower electronic states, 2 runs (116 to 151 atoms): 96 to 122 s each on 16 vCPUs (AMD EPYC).", "RPBE single point on a slab in our DFT code, with a search for lower electronic states, 2 runs (116 to 151 atoms): 96 to 134 s each on 16 vCPUs (AMD EPYC).", "a run of our DFT code that needed more memory (151 atoms): 428 s on 16 vCPUs (AMD EPYC).", "rev-vdW-DF2 single point on a slab in our DFT code, with a search for lower electronic states (151 atoms): 1,049 s on 32 vCPUs (Intel Xeon).", "rev-vdW-DF2 force constants of an adsorbate by finite differences in our DFT code, 6 runs (151 atoms): 1,494 to 2,640 s each on 16 vCPUs (AMD EPYC, Intel Xeon)."]}